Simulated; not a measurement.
{"formula": "CaRu2AsP", "space_group": "I4mm", "property": "Mössbauer parameters", "of": {"nucleus": "99Ru"}, "method": {"name": "r²SCAN", "program": "dft", "known_error": "In our tests its isomer shifts missed 11 measured ones by 0.06 mm/s on average, of a range of 1.9."}, "notes": ["The parameters are for atoms at rest. Velocities are for the γ ray of 89.4 keV. The coupling is eQVzz, for the excited level's tabulated quadrupole moment Q of +231 mb (Stone, IAEA, INDC(NDS)-0833, 2021).", "The isomer shift is against Ru metal, from the density at the nucleus by a straight line that is fitted to the measured shifts of 11 sites. Four of those are complex ions, which we calculated in salts of our own choice. We haven't compared this nucleus's calculated couplings with measured ones.", "Where the asymmetry is near 1, the signs and Vzz's axis say little."], "values": {"sites": {"Ru": {"isomer_shift_mm_per_s": -0.51, "quadrupole_coupling_mm_per_s": 0.19, "Vzz_1e21_V_per_m2": 2.49, "asymmetry": 0.89, "Vzz_axis": "along c"}}}, "structure": {"cell": {"a": 4.104, "c": 10.171}, "sites": [["Ca", "2a", 0, 0, 0], ["Ru", "4b", 0, 0.5, 0.243], ["As", "2a", 0, 0, 0.3704], ["P", "2a", 0, 0, 0.6396]], "relaxed_in": "r²SCAN", "starting_structure": "a calculated one from the Open Quantum Materials Database"}, "ground_state": {"method": "r²SCAN", "program": "dft", "energy_above_hull_meV_per_atom": 0, "magnetic_order": "none"}, "notes_on_the_results": {"notes": ["By Löwdin's projections, Ru's d orbitals hold 7.57 electrons, and dxy + dx²−y² − (dxz + dyz)/2 − dz² is −0.23, with z along the axis of Vzz. These counts move charge from anions to cations, so they compare only between sites with like neighbours, and to about 0.03 electron. A positive imbalance makes Vzz more positive, but uneven p orbitals, which aren't counted, often outweigh it."]}, "run_times": {"this_property": ["r²SCAN single point with electric field gradients, 2 runs (5 atoms): 25 s (2,304 k-points) and 38 s (4,608 k-points) on 4 vCPUs (AMD EPYC).", "r²SCAN single point (5 atoms, 1,125 k-points): 19 s on 4 vCPUs (AMD EPYC).", "Together these used 5.5 vCPU-minutes."]}}